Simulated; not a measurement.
{"formula": "Rb3NbF7", "space_group": "Cm", "property": "Bader charges", "method": {"name": "r²SCAN, with Bader's analysis of the density", "program": "our DFT code", "known_error": "In our tests on over 100 crystals, our DFT code's and VASP's mean charges of an element differed by 0.01 e in the median, and by about 0.3 e at most, in perchlorates, where our DFT code's match a calculation with all the electrons."}, "notes": ["A Bader charge is not an oxidation state: in a salt it's usually smaller, and in an alloy it also counts how the atoms share the space.", "Our own script averages the atoms' charges, and gives any maximum of the density on a bond between two like atoms of a non-metal or metalloid to those atoms.", "The remaining notes are on the crystal's structure and ground state.", "r²SCAN can choose the wrong magnetic order, or give one to a crystal that really has none."], "caution": "The crystal's structure or ground state is in some doubt; see the notes after the results.", "values": {"mean_charges_e": {"Rb": 0.92, "Nb": 2.71, "F": -0.78}, "mean_basin_volumes_Å3": {"Rb": 26.3, "Nb": 10.6, "F": 16.0}}, "structure": {"cell": {"a": 8.796, "b": 8.49, "c": 6.989, "beta": 124.41}, "sites": [["Rb", "2a", 0, 0, 0], ["Rb", "4b", 0.006, 0.2639, 0.5051], ["Nb", "2a", 0.4573, 0, 0.9703], ["F", "2a", 0.1727, 0, 0.7625], ["F", "2a", 0.3669, 0, 0.1831], ["F", "2a", 0.6288, 0, 0.8623], ["F", "4b", 0.135, 0.3372, 0.2052], ["F", "4b", 0.3817, 0.2082, 0.7853]], "relaxed_in": "r²SCAN", "starting_structure": "a calculated one from the Alexandria database"}, "ground_state": {"method": "r²SCAN", "program": "our DFT code", "energy_above_hull_meV_per_atom": 21, "magnetic_order": "ferromagnetic", "kind_of_order_is_decided_in_this_method": false}, "notes_on_the_results": {"notes": ["The basins leave out 6% of the cell, where the density is under 0.001 electrons per bohr³.", "The remaining notes are on the crystal's structure and ground state.", "The magnetic order is undecided, since the lowest states are too close to rank with confidence.", "Without a U, the gap in r²SCAN of a compound with moments on an open d shell can be several times too narrow."]}, "run_times": {"this_property": ["Our DFT code, r²SCAN single point with Bader charges (11 atoms, 180 k-points, spin-polarised): 38 s on 16 vCPUs (Intel Xeon)."]}}